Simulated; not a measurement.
{"formula": "LaAuTe", "space_group": "P4/nmm", "property": "relaxed structure and formation energy", "method": {"name": "r²SCAN+rVV10", "program": "our DFT code"}, "notes": ["A learned potential took the relaxation's first steps, and DFT finished it. No distortion of lower symmetry was looked for, except any that an order of spins or orbitals brings, so the crystal may be unstable against one.", "The values with spin–orbit coupling rest on a further run, with no atom moved. All the others leave it out. In our tests on six compounds, our DFT code and VASP differed by 0.01 eV per atom on average in the coupling's effect on the formation energy.", "The hull is built from a list of measured and predicted phases of these elements, in the same method. Most of those were relaxed by a learned potential and then loosely by DFT, which in a few left the potential's cell as it was.", "In our tests the cohesive energies of 22 transition metals missed by 0.4 eV per atom on average, and a compound carries its elements' errors in proportion.", "The formation energy is relative to double hcp La, fcc Au and trigonal Te.", "Our list of phases has no other structure of this formula, so none was compared."], "caution": "Some of these results are doubtful; see the notes after them.", "values": {"formation_energy_eV_per_atom": -1.309, "energy_above_hull_meV_per_atom": 72, "cohesive_energy_eV_per_atom": 4.82, "band_gap_eV": 0.0, "states_at_fermi_level_per_eV_per_atom": 0.06, "unenhanced_sommerfeld_coefficient_mJ_per_K2_per_mol_of_atoms": 0.14, "density_g_per_cm3": 8.92, "volume_Å3_per_atom": 28.76, "magnetic_order": "none", "formation_energy_with_spin_orbit_eV_per_atom": -1.285, "band_gap_with_spin_orbit_eV": 0.0, "states_at_fermi_level_with_spin_orbit_per_eV_per_atom": 0.07, "dimensions_of_bonding": 3, "is_polar": false, "nearest_neighbours_Å": {"La–Au": 3.15, "La–Te": 3.27}, "neighbours": {"La": "4 Au at 3.15 Å and 5 Te (4 at 3.27 and 1 at 3.35 Å)", "Au": "4 La at 3.15 Å and 4 Au at 3.17 Å", "Te": "5 La (4 at 3.27 and 1 at 3.35 Å) [TeLa₅ square pyramid]"}, "lowest_mixture_of_other_formulas": [{"formula": "La2Te3", "space_group": "Pnma", "share_of_atoms": 0.556, "formation_energy_eV_per_atom": -1.885, "structure_is_by_analogy": true}, {"formula": "LaAu3", "space_group": "Cmcm", "share_of_atoms": 0.444, "formation_energy_eV_per_atom": -0.751, "structure_is_from": "our own calculations"}], "energy_above_that_mixture_meV_per_atom": 72}, "structure": {"origin_choice": 2, "cell": {"a": 4.477, "c": 8.61}, "sites": [["La", "2c", 0.25, 0.25, 0.2576], ["Au", "2a", 0.75, 0.25, 0], ["Te", "2c", 0.25, 0.25, 0.6462]], "relaxed_in": "r²SCAN+rVV10", "before_relaxation": {"source": "a calculated one from the Alexandria database", "space_group": "P4/nmm", "origin_choice": 2, "cell": {"a": 4.509, "c": 8.661}, "sites": [["La", "2c", 0.25, 0.25, 0.2591], ["Au", "2a", 0.75, 0.25, 0], ["Te", "2c", 0.25, 0.25, 0.6461]]}}, "notes_on_the_results": {"notes": ["The states at the Fermi level are averaged over about 0.1 eV. Its bands overlap so little that this average may be what gives it most of them, so they and the Sommerfeld coefficient are only rough.", "Through its 5 Te, La shares edges with 8 La, and corners with 4 La (La–Te–La 151°). That count leaves out Au.", "No lower state came from starting with parallel spins.", "Any gap is under 0.05 eV, as the valence and conduction bands touch or nearly do.", "With spin–orbit coupling it has no gap, as the valence and conduction bands overlap by at least 0.04 eV. Without it there is none, as they touch.", "Its bands, in r²SCAN+rVV10, touch or overlap only slightly, and that functional can close a real gap."], "on_the_method": {"known_error": "On compounds with a large volume per atom in our tests, it missed measured formation enthalpies by 0.06 eV per atom and volumes by 1.7% on average. Its competing phases and elements may have used any of our builds. Put on one zero, their energies agreed within 0.13 meV per atom in nine of ten, but about one magnetic run in fifty ended in another state."}}, "run_times": {"relaxation_and_ground_state": ["The learned potential PET-MAD, first guess at the structure, which DFT may not use (6 atoms): 11 s on 4 vCPUs (AMD EPYC).", "Our DFT code, r²SCAN+rVV10 single point, 5 runs (6 atoms): from 8 s (192 k-points, light settings) to 14 s (512 k-points) on 4 vCPUs (AMD EPYC), summing to 54 s.", "Our DFT code, r²SCAN+rVV10 relaxation (6 atoms, 192 k-points, 5 steps): 17 s on 4 vCPUs (AMD EPYC).", "Our DFT code, r²SCAN+rVV10 single point with band energies, 2 runs (6 atoms, 294 k-points): 8 s (bands at 144 k-points) and 10 s (bands at 413 k-points) on 16 vCPUs.", "Our DFT code, r²SCAN+rVV10 single point with band energies, 2 runs (6 atoms, 294 k-points): 12 s (bands at 25 k-points) and 12 s (bands at 10 k-points) on 4 vCPUs (AMD EPYC).", "Our DFT code, r²SCAN+rVV10 single point with density of states (6 atoms, 128 k-points, 1,024-point k-mesh for the density of states): 19 s on 4 vCPUs (AMD EPYC).", "Our DFT code, r²SCAN+rVV10+SOC single point with density of states (6 atoms, 128 k-points, 1,024-point k-mesh for the density of states): 15 s on 16 vCPUs (AMD EPYC).", "Our DFT code, r²SCAN+rVV10+SOC single point with band energies (6 atoms, 128 k-points, bands at 12 k-points): 9 s on 16 vCPUs (AMD EPYC).", "Together these used 20 vCPU-minutes."]}}